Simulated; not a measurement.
{"formula": "YbAlO3", "space_group": "Pnma", "property": "refractive index and optical absorption", "method": {"name": "r²SCAN by independent particles, moved to HSE06's gap, without excitons, local fields, phonons or spin–orbit coupling", "program": "dft", "known_error": "We have no test on compounds of ytterbium, and in our tests on 54 other crystals with direct gaps over 1.2 eV, it missed the refractive index measured below the gap by 3% on average."}, "notes": ["Spin–orbit coupling, which is left out, splits a partly filled f shell, and may change the gap and this spectrum markedly.", "The onsets share the error of HSE06's gap. We have no test on such magnets, and in our tests on 44 magnetic insulators of 3d metals HSE06 missed the measured gap by 0.7 eV on average.", "The remaining notes are on the crystal's structure and ground state.", "r²SCAN binds trivalent Yb too weakly, by about 0.6 eV for each Yb atom beyond its usual error, and divalent YbCl₂ by 0.4, in our tests against measurement. It also puts Yb's filled 4f levels too high, which narrows the gap of a compound of divalent Yb or closes it.", "Beside the open 4f shell of trivalent Ce, Eu or Yb, the gap in r²SCAN usually opens at the 4f levels, and was 4 to 8 times too narrow in our tests on five oxides.", "With spin–orbit coupling a gap in r²SCAN is usually too narrow, so it needn't be nearer the real one than the gap without.", "r²SCAN can choose the wrong magnetic order, or give one to a crystal that really has none."], "caution": "Some of these results are doubtful; see the notes after them.", "structure": {"cell": {"a": 5.31, "b": 7.311, "c": 5.131}, "sites": [["Yb", "4c", 0.0567, 0.25, 0.4901], ["Al", "4a", 0, 0, 0], ["O", "4c", 0.474, 0.25, 0.5894], ["O", "8d", 0.1991, 0.5457, 0.6988]], "relaxed_in": "r²SCAN", "starting_structure": "a calculated one from the Materials Project"}, "values": {"refractive_index_at_long_wavelengths": 1.86, "electronic_permittivity": 3.45, "refractive_index_at_589_nm": 1.88, "refractive_index_at_589_nm_by_polarisation": {"along a": 1.87, "along b": 1.88, "along c": 1.89}, "birefringence_at_long_wavelengths": 0.014, "birefringence_at_589_nm": 0.015, "abbe_number": 50, "onset_of_direct_absorption_at_1_per_μm_eV": 4.62, "onset_above_band_gap_eV": 0.04, "onset_of_direct_absorption_at_10_per_μm_eV": 4.69, "direct_absorption_at_589_nm_per_μm": 0, "efficiency_of_an_ideal_solar_cell_0.5_μm_thick_by_direct_absorption_percent": 0.0}, "ground_state": {"method": "r²SCAN", "program": "dft", "energy_above_hull_meV_per_atom": 23, "magnetic_order": "ferromagnetic", "kind_of_order_is_decided_in_this_method": false}, "notes_on_the_results": {"notes": ["The shift to HSE06's gap, of 3.75 eV, is probably set by d or f levels. It would then be false for the other transitions, and this spectrum far from the real one.", "Every transition is moved up by 3.75 eV, which makes the least direct gap 4.60 eV, as in HSE06. The band gap in HSE06 is 4.58 eV, and without phonons nothing is absorbed between the two.", "The transition across r²SCAN's least direct gap, at Γ, is forbidden or nearly so: its Kane energy 2|p|²/m is under 0.01 eV. No transition at that point up to 3.0 eV higher has a mean Kane energy of 1 eV. But absorption is strong just above that gap, so the transition across the least direct gap doesn't describe the edge.", "The polarisations' onsets lie close together: their spread, from where one reaches 1 per μm to where all do, is 0.04 eV.", "Up to 12 eV, the mean ε₂, smoothed, has a peak of 2.0 at 4.9 eV.", "The shift exceeds the gap that it corrects, so the strength of the absorption near the edge is uncertain. Where that absorption is strong, the index is uncertain too, even at long wavelengths. In a magnet one shift for all transitions is crude, and those within an ion's own shell, which colour many such crystals, are missing. r²SCAN misplaces the f levels of Yb, so the transitions from or to them are unreliable.", "The remaining notes are on the crystal's structure and ground state.", "Learned potentials relaxed some other structures of this formula and put them higher, and DFT didn't calculate them, so one may still be lower.", "The magnetic order is undecided, since the lowest states are too close to rank with confidence.", "The gap depends on the order: in r²SCAN and on the same k-points, another state, with opposed spins and no net moment, has a gap that is 0.05 eV wider."]}, "run_times": {"this_property": ["HSE06 single point with band energies (20 atoms, 32 k-points, bands at 1 k-point, spin-polarised): 5.0 min on 16 vCPUs (AMD EPYC).", "r²SCAN single point with independent-particle optics, 2 runs (20 atoms, 192 k-points, spin-polarised): 79 s (1 k-point for the optics, 45 empty bands) and 7.5 min (69 empty bands) on 16 vCPUs (AMD EPYC).", "Together these used 3.7 vCPU-hours."]}}